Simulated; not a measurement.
{"formula": "Ni2FeO2(BO3)", "space_group": "Pbam", "property": "magnetic ordering temperature, exchange couplings and magnons", "method": {"name": "r²SCAN+U (U = 2.4 eV on Ni and 2.5 eV on Fe) fit to collinear orders' energies, with a classical Monte Carlo", "program": "The DFT code and UppASD 6.0.2", "known_error": "On oxides and fluorides with a U it was mostly too low, and came within a quarter of the measured ordering temperature for 7 of 9 in our first test but only 1 of 11 in a second, where it gave 0.1 to 2 times the measured one, and it was far too high for a ferromagnetic iodide."}, "notes": ["These values belong to the calculated collinear order, which may well not be the real one, and another order would have others.", "The couplings are from the energies of collinear orders, with the relaxed crystal held. 21 runs were made, in cells of up to 72 atoms. The k-meshes have 16 to 28 points.", "The Curie–Weiss temperature is much rougher than an ordering temperature, and can have the wrong sign where couplings compete.", "A coupling's neighbours are the number of such pairs that an atom of its first site has, on average.", "With a U the couplings and magnons may still be too strong. Classical spins order too low, which can hide that in the temperature.", "An element's sites are numbered as they come in the structure.", "The remaining notes are on the crystal's structure and ground state.", "In our tests on oxides, the gap in r²SCAN with a U missed measured ones by 0.5 eV on average, and was about as often too wide as too narrow.", "r²SCAN+U can choose the wrong magnetic order, or give one to a crystal that really has none."], "caution": "Some of these results are doubtful; see the notes after them.", "structure": {"cell": {"a": 9.234, "b": 12.253, "c": 3.001}, "sites": [["Ni", "2a", 0, 0, 0], ["Ni", "2d", 0, 0.5, 0.5], ["Ni", "4g", -0.0004, 0.2827, 0], ["Fe", "4h", 0.2385, 0.8857, 0.5], ["B", "4h", 0.2264, 0.14, 0.5], ["O", "4g", 0.1063, 0.8558, 0], ["O", "4g", 0.1168, 0.4235, 0], ["O", "4h", 0.1247, 0.641, 0.5], ["O", "4h", 0.1513, 0.2376, 0.5], ["O", "4h", 0.1502, 0.0426, 0.5]], "relaxed_in": "r²SCAN+U (U = 2.4 eV on Ni and 2.5 eV on Fe)", "starting_structure": "a measured one from the Crystallography Open Database"}, "values": {"curie_temperature_K": null, "mean_field_temperature_K": null, "curie_weiss_temperature_K": -152, "model_keeps_the_order": null, "magnon_bandwidth_meV": null, "mean_spins_with_what_they_induce_μB": {"Ni1": 2.0, "Ni2": 2.0, "Ni3": 2.0, "Fe": 5.0}, "chief_couplings": [{"pair": "Ni2–Fe", "distance_Å": 2.79, "neighbours": 2, "spins": "opposed", "J_meV": 8.6}, {"pair": "Ni2–Fe", "distance_Å": 4.1, "neighbours": 4, "spins": "opposed", "J_meV": -27.0}, {"pair": "Ni2–Ni3", "distance_Å": 3.06, "neighbours": 4, "spins": "parallel", "J_meV": 2.3}, {"pair": "Ni3–Fe", "distance_Å": 3.37, "neighbours": 2, "spins": "opposed", "J_meV": -9.5}, {"pair": "Ni3–Ni3", "distance_Å": 4.69, "neighbours": 2, "spins": "parallel", "J_meV": -5.3}]}, "measured": ["Measured: Curie-Weiss temperature -832 K."], "ground_state": {"method": "r²SCAN+U", "program": "dft", "energy_above_hull_meV_per_atom": 0, "magnetic_order": "ferrimagnetic"}, "notes_on_the_results": {"notes": ["They are fitted to E = −Σ J e·e over pairs of unit vectors, so a positive J favours parallel spins. There are 16 couplings, out to 5.2 Å, which take in those of longer bonds. Of the couplings, 11 are too small to tell from none, and taken as none. The fit misses the energies by 1.9 meV per spin, where those energies span 47 meV per spin. So large a misfit could hide weak couplings that matter, so the results are rough.", "All of one atom's couplings add up to: Ni1 0.00, Ni2 +100, Ni3 +13.1, Fe +64.4 meV. In such a sum each counts as positive where it favours this order. In the model, parallel spins lie 43 meV per spin above this order, with the structure held.", "Cooled in UppASD, the model ends in a spiral or canted state, 2.7 meV per spin below this order. That gain is 11.3% of the cooled state's energy. In that state the Ni2–Fe pairs at 2.79 Å that are opposed in this order have a mean cosine of +0.70, and the Ni3–Ni3 pairs at 4.69 Å that are parallel in this order have a mean cosine of −1.00. The gain is under twice what the fit misses its own energies by, so it doesn't show which state is really lower.", "In a classical Monte Carlo (UppASD) the cooled state orders at 35 K, against 342 K in mean field. Since that state isn't the collinear order that was calculated, neither of its temperatures is given as a value. Many other orders have almost the same energy, and the order in which the simulated sample began may only be frozen in, so the Monte Carlo's figure is an upper bound. In a ferrimagnet the Curie–Weiss temperature describes only the susceptibility far above the transition, and says little about the transition itself.", "With the same couplings, quantum spins that all had one S would have mean-field and Curie–Weiss temperatures (S + 1)/S times as large as these classical ones. But the model's moments differ in size, and if the real spins do too, no such factor holds."]}, "run_times": {"this_property": ["r²SCAN+U single point, 6 runs (36 atoms, 28 k-points, spin-polarised): 32 to 52 s each on 4 vCPUs (AMD EPYC), summing to 4.1 min.", "r²SCAN+U single point, 15 runs (spin-polarised): from 12 s (36 atoms, 28 k-points) to 41 s (72 atoms, 16 k-points) on 16 vCPUs (AMD EPYC), summing to 6.9 min.", "UppASD, classical Heisenberg Monte Carlo temperature scan with the model's ground state (12 spins and 32 couplings per cell, supercells of some thousands of spins): 49 s on 16 vCPUs (AMD EPYC).", "Together these used 2.3 vCPU-hours."]}}